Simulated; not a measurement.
{"formula": "ZrSe2", "space_group": "P-3m1", "property": "point defect", "of": {"defect": "Hf on Zr's site"}, "method": {"name": "HSE06 supercell at one k-point, with the atoms held where r²SCAN+rVV10 left them after a search in PBEsol, and corrected for its size", "program": "VASP 6.6.1, with our DFT code for the band gap and the permittivities, and pydefect 0.10.1 for the correction", "known_error": "This sort of defect wasn't checked systematically, but donors' levels deeper than 0.1 eV were 0.3 eV from measured ones on average, and anion vacancies' 0.5 eV."}, "notes": ["Charges from +2 to −2 were calculated, in a supercell of 54 atoms whose images lie 11.4 Å apart. There, at one mean-value k-point, away from Γ, VASP relaxed eleven defect structures with PBEsol, and then, with r²SCAN+rVV10, the best at each charge that the defect held. A relaxation stops, often at its first step in the second functional, once it is predicted to gain under 4 meV more in the first or 8 meV in the second, and that gain is counted. One that runs out of steps may have up to 50 meV left. The size correction (after Kumagai and Oba) uses a static permittivity of 7 to 58 by axis.", "VASP then ran HSE06 on one of the defect's structures and on the perfect cell, with the atoms held. Those are the states that were stable in r²SCAN or might become so, and the hybrid hasn't tested any other charge. The valence-band top is the perfect cell's highest level, moved by r²SCAN's step from its k-point to the true top, and the gap of 1.0 eV is HSE06's by our DFT code.", "Where Hf has a partly filled d or f shell, its levels are less sure, since its structures and spins are r²SCAN's, and a hybrid too can misplace such a shell.", "An electron that might trap itself beside it wasn't sought. Only the nearest neighbours are listed, so longer bonds may be left out."], "caution": "The crystal's structure or ground state is in some doubt; see the notes after the results.", "values": {"host_band_gap_eV": 0.96, "stable_charges": [0], "transition_levels": []}, "structure": {"cell": {"a": 3.788, "c": 6.183}, "sites": [["Zr", "1a", 0, 0, 0], ["Se", "2d", "1/3", "2/3", 0.2537]], "relaxed_in": "r²SCAN+rVV10", "starting_structure": "a calculated one from the Materials Project"}, "ground_state": {"method": "r²SCAN+rVV10", "program": "our DFT code", "energy_above_hull_meV_per_atom": 0, "magnetic_order": "none"}, "notes_on_the_results": {"notes": ["The defect is neutral at every Fermi level, with no level found in the gap. No positive state was found to be stable in the gap. No negative state was found to be stable in the gap.", "Counting from the valence-band top, the study from r²SCAN+rVV10's energies, in the same gap, has no level in the gap.", "At a charge of 0, it has 6 Se at 2.67 Å, where Zr had 6 Se at 2.69 Å.", "The remaining notes are on the crystal's structure and ground state.", "At its size, the gap in r²SCAN+rVV10 is typically 20 to 40% too narrow, by our tests, and can be under half the real one."]}, "run_times": {"this_property": ["Our DFT code, r²SCAN single point, 2 runs (3 atoms): 5 s (144 k-points) and 7 s (576 k-points) on 4 vCPUs (Intel Xeon).", "Our DFT code, r²SCAN single point with band energies, 4 runs (3 atoms): from 4 s (320 k-points, bands at 12 k-points) to 9 s (320 k-points, bands at 33 k-points) on 4 vCPUs, summing to 25 s.", "Our DFT code, HSE06 single point with band energies (3 atoms, 240 k-points, bands at 3 k-points): 26 s on 16 vCPUs (AMD EPYC).", "Our DFT code, r²SCAN DFPT Γ-point phonons, permittivity and Born charges with their ground state (3 atoms, 320 k-points, 1,352-point k-mesh for the density and further k-points of its own for the field's response): 45 s on 4 vCPUs (AMD EPYC).", "pydefect, finite-size charge corrections, 10 runs: 2 to 3 s each on 4 vCPUs (AMD EPYC), summing to 27 s.", "Its runs, timed or not, include those on the perfect crystal, and the semilocal search for the defect's structures."]}}